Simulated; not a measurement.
{"formula": "Ag2Mo2O7", "space_group": "P-1", "property": "large polarons", "method": {"name": "r²SCAN, by Fröhlich's model and Feynman's solution of it, from the band masses, the Born charges and the vibrations at Γ", "program": "dft", "known_error": "In our tests on six simple semiconductors and halides, the electrons' coupling lay within 20% of the value that follows from measurements in five (listed by Devreese, arXiv:cond-mat/0004497) and was half of it in CuCl (whose measured phonon we took from memory), and holes, edges of d or f bands and compounds of Pb, Bi or Po weren't tested."}, "notes": ["Masses are in electron masses, at the polar phonons' energy from each band edge, and α is the Fröhlich coupling. The model leaves out short-range forces, which can trap a carrier whatever its α.", "Here k is in the reciprocal vectors of the cell that is given.", "The remaining notes are on the crystal's structure and ground state.", "r²SCAN puts Cu's and Ag's filled d levels too high, so such a compound's gap is typically 0.8 to 1.5 eV too narrow, and can close."], "values": {"electron_frohlich_coupling": 4.0, "electron_polaron_binding_meV": 165, "electron_polaron_mass_m_e": 6.9, "hole_frohlich_coupling": 4.46, "hole_polaron_binding_meV": 188, "hole_polaron_mass_m_e": 10, "mean_longitudinal_polar_phonon_meV": 40}, "structure": {"cell": {"a": 6.07, "b": 7.523, "c": 7.672, "alpha": 111.51, "beta": 92.5, "gamma": 113.14}, "sites": [["Ag", "2i", 0.2061, 0.2135, 0.2255], ["Ag", "2i", 0.2266, 0.7286, 0.5428], ["Mo", "2i", 0.2408, 0.7295, 0.0433], ["Mo", "2i", 0.3293, 0.3247, 0.7472], ["O", "2i", 0.075, 0.3789, 0.8928], ["O", "2i", 0.1388, 0.7502, 0.8383], ["O", "2i", 0.1669, 0.0537, 0.6667], ["O", "2i", 0.2501, 0.3902, 0.5647], ["O", "2i", 0.3571, 0.6409, 0.2682], ["O", "2i", 0.374, 0.9904, 0.2174], ["O", "2i", 0.4955, 0.3347, 0.0329]], "relaxed_in": "r²SCAN", "starting_structure": "a measured one from the Crystallography Open Database"}, "ground_state": {"method": "r²SCAN", "program": "dft", "energy_above_hull_meV_per_atom": 0, "magnetic_order": "none"}, "notes_on_the_results": {"notes": ["ε∞ is 5.48 and ε₀ is 16.7, and 1/ε∞ − 1/ε₀, as a mean over directions, is 0.120. The longitudinal polar modes that screen most lie between 10 and 110 meV. One mean stands for them only roughly.", "Electrons, at a point near k = (−0.43, 0.28, 0.46): the conductivity mass is 2.4, and α uses ⟨√m⟩² = 2.5. Summed over the polar modes, α is 4.00, and with a mean phonon of 39 meV the length √(ħ/2mω) is 6.2 Å. The polaron is bound by 165 meV, and its mass is 6.9. With the band's anisotropy, the coupling adds to the polaron's mass, to first order, as α = 4.44 would in a round band. By direction and band, the masses run from about 1.3 to 6.8 or more, so one mass stands for them only roughly. The band is no ellipsoid, and by a rough estimate its warping could change the polaron's mass by a tenth to a fifth. At the zone-boundary point k = (0.5, 0, −0.5) the conduction bands are within 0.05 eV of this edge, which a parabola with that conductivity mass wouldn't be, so the electrons' values are rough.", "Holes, at the zone-boundary point k = (0.5, 0, −0.5): the conductivity mass is 3.0, and α uses ⟨√m⟩² = 3.2. Summed over the polar modes, α is 4.46, and with a mean phonon of 39 meV the length √(ħ/2mω) is 5.5 Å. The polaron is bound by 188 meV, and its mass is 10. With the band's anisotropy, the coupling adds to the polaron's mass, to first order, as α = 5.04 would in a round band. By direction and band, the masses run from about 1.4 to 7.9 or more, so one mass stands for them only roughly. So heavy a carrier, with so short a length, may really be a small polaron, which this model doesn't describe.", "Each band within 0.12 eV of an edge is calculated out to 0.4 Å⁻¹ from it, and interpolated smoothly between the calculated directions. The conductivity mass is from the carriers' mean squared speed in those bands, by Boltzmann's weights. Their kT is set to two fifths of the phonons' energy, so that a parabolic band's current would be carried at that energy.", "For the coupling and the range of masses, a band is taken as a parabola in each direction, which understates α and the polaron's mass where it flattens further out. Where it doesn't reach the phonons' energy, the parabola is fitted where it comes nearest to that, and is rough. In the coupling, a split-off band counts by its Boltzmann factor at 300 K, or is left out if it's over 0.04 eV away and flat in some direction. A polaron's mass is the conductivity mass times the factor that Feynman's whole solution gives for the ellipsoid that best fits its band."]}, "run_times": {"this_property": ["r²SCAN DFPT Γ-point phonons, permittivity and Born charges with their ground state (22 atoms, 64 k-points, further k-points of its own for the field's response): 92 s on 16 vCPUs (AMD EPYC).", "r²SCAN single point with band energies, 2 runs (22 atoms, 36 k-points): 21 s (bands at 189 k-points) and 31 s (bands at 393 k-points) on 16 vCPUs (AMD EPYC).", "r²SCAN single point with band energies (22 atoms, 36 k-points, bands at 1 k-point): 17 s on 4 vCPUs (AMD EPYC).", "Together these used 40 vCPU-minutes."]}}